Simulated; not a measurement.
{"material": "amorphous SiO₂/largely crystalline HfO₂ with an oxide layer of 50% Ce and 50% Po", "family": "dipole layers between amorphous silica and largely crystalline hafnia", "design": {"dopant": "Ce", "codopant": "Po", "share": 50}, "added_cations_1e14_per_cm2": {"Ce": 3.63, "Po": 3.63}, "method": "Learned potentials made this structure. NEP89 quenched the two films, and PET-MAD relaxed them, and then, with every mass set to 25 u, melted the middle of the stack at 5000 K, held it at 3200 K for 4.5 ps, cooled it to 1400 K in 9 ps and then to 100 K, and relaxed it. r²SCAN at 500 eV (PAW, Γ point, dipole correction) then relaxed it for up to 12 steps, towards 0.12 eV/Å. Atoms tagged 0 stayed where the potentials put them, and those tagged 2 moved as one body. The undoped stacks' and crystalline oxides' values were calculated beforehand in the DFT code, with the same PAW files. A threshold shift is the vacuum step of a blank, which is the same stack with a layer of HfO₂, less this stack's.", "check_against_measurements": "This method missed its check: for six elements, differences between mean shifts were 0.32 V off, where 0.25 was allowed and predicting no change gives 0.44. That supports a large change's direction, and not its size. The other quantities are unchecked. No measured shift was compared for Ce. No measured shift was compared for Po.", "limits": "There is no silicon channel, gate metal or fixed charge, and the layer was put at the interface by hand. The potentials have no explicit long-range electrostatics. PET-MAD's energies favour large dipoles more than r²SCAN's do, so it probably exaggerates differences between layers. The slab's free faces can set its gap. The melt's height is fixed by an assumed volume for each oxide, which the added thickness mostly repeats.", "note": "This is one small glass. Its step scatters from glass to glass by 0.6 to 1.2 V, depending on the layer, so only the mean of many is a prediction. A state's shares are as the DFT code divides it among the atoms, and another division would give other shares.", "zero_of_the_shifts": "The blank only adds HfO₂ to HfO₂, which should shift nothing, yet its vacuum step lies 0.26 ± 0.05 V from that of the stack with no layer, for an unknown cause. So the zero of these shifts is unsure by about that much, and those from the blank were mostly more negative than the measured ones.", "threshold_shift_of_all_cells_V": {"mean": -0.741, "standard_error": 0.06, "cells": 122, "mean_from_the_stack_with_no_layer": -0.474}, "r2SCAN": {"vacuum_step_hafnia_less_silica_eV": -0.55, "slab_gap_eV": 1.149, "highest_filled_state_shares": {"Si": 0.0, "O": 0.93, "Hf": 0.03, "Po": 0.02, "Ce": 0.02}, "lowest_empty_state_shares": {"Si": 0.0, "O": 0.03, "Hf": 0.0, "Po": 0.0, "Ce": 0.97}, "threshold_shift_V": -1.382, "largest_force_left_eV_per_angstrom": 0.096, "dopants": {"Ce": {"effective_coordination_number": 5.06, "oxygen_bond_angstrom": 2.251, "share_of_its_oxygens_on_Si": 0.29, "share_of_its_oxygens_on_Hf": 0.57}, "Po": {"effective_coordination_number": 3.33, "oxygen_bond_angstrom": 2.052, "share_of_its_oxygens_on_Si": 0.36, "share_of_its_oxygens_on_Hf": 0.43}}, "Si_O_Si_bridges": 42, "oxygens_on_one_Si": 12, "O_O_bonds": 0}, "structure_from_the_learned_potentials": {"cell_angstrom": [10.5, 10.5, 30.0], "elements": "Si O O O O Si Si O O O Si O Si O O Si Si O Si Si O O O O O O O Si O O Si O O O O O O O Si O Si Si O O Si O Si O O O O Si O O O O Si O O O Si O O Si O O Si O O Si Si Si O Hf Hf O O O O O O O O Hf O Hf O O O O O Hf O Hf O Hf O O O O O Hf Hf O O Hf Hf O O O O O Hf Hf O O O O Hf Hf O O O O Hf Hf O O O O Hf Hf O O Hf Hf O Hf Hf O O O Hf O O Po O O O O O Po Ce Po O O O Ce Ce O O Po Ce O O O O O", "tags": "000001011011011100101010101100101100001101100101011011011110000110100100221222121111112221212121122121112212111222111122122112111222222112212211111111111111111111111111", "positions_angstrom": [[2.89, 8.423, 6.018], [7.888, 6.806, 6.366], [8.286, 2.009, 7.344], [9.665, 8.575, 5.87], [4.387, 8.602, 5.443], [0.762, 7.078, 13.7], [6.776, 9.222, 8.9], [4.094, 3.221, 10.111], [0.081, 8.313, 12.801], [8.072, 8.752, 8.036], [9.169, 2.402, 13.028], [10.058, 7.397, 10.309], [1.938, 3.24, 7.085], [7.241, 0.007, 9.802], [8.911, 7.08, 17.105], [9.204, 6.019, 10.09], [1.843, 8.073, 8.559], [3.144, 2.26, 6.605], [7.041, 7.626, 11.376], [1.388, 6.0, 6.56], [6.332, 2.178, 10.721], [4.971, 0.527, 5.853], [0.121, 3.125, 12.639], [1.742, 9.541, 5.661], [9.993, 4.73, 10.651], [8.966, 5.626, 8.554], [7.851, 6.22, 11.005], [0.551, 4.455, 11.823], [0.643, 9.047, 8.018], [0.4, 2.81, 6.781], [0.838, 0.649, 9.95], [2.182, 4.626, 6.322], [3.682, 4.295, 15.457], [5.631, 0.646, 14.933], [7.006, 9.18, 5.608], [5.868, 2.868, 6.297], [1.496, 6.551, 8.091], [10.315, 5.756, 6.262], [5.17, 10.268, 16.238], [6.274, 8.126, 9.995], [8.16, 8.385, 6.441], [7.256, 0.933, 11.16], [8.679, 1.436, 11.766], [10.125, 0.452, 6.39], [8.85, 5.644, 6.931], [2.245, 10.494, 9.37], [0.329, 9.528, 6.48], [2.298, 7.976, 10.13], [4.987, 1.571, 8.356], [4.266, 9.73, 13.231], [2.272, 7.567, 13.961], [9.874, 1.693, 7.362], [10.401, 10.027, 10.696], [6.443, 0.248, 12.383], [2.157, 7.042, 5.583], [0.568, 5.719, 12.808], [5.217, 0.541, 13.394], [1.564, 1.943, 10.683], [6.028, 7.391, 12.568], [5.635, 9.435, 7.773], [4.702, 1.822, 6.764], [6.578, 3.609, 8.659], [3.113, 8.473, 7.635], [9.875, 8.648, 11.362], [5.51, 0.524, 19.996], [1.97, 3.516, 8.67], [2.469, 3.194, 10.149], [10.328, 1.296, 8.847], [8.047, 4.34, 6.467], [5.49, 2.678, 9.466], [7.188, 3.207, 7.189], [5.518, 9.542, 6.159], [3.514, 2.203, 22.73], [0.014, 0.733, 24.123], [1.919, 8.931, 17.532], [7.01, 2.202, 22.734], [5.259, 4.69, 24.5], [5.265, 7.131, 24.55], [1.798, 9.206, 20.907], [5.266, 9.94, 24.496], [2.299, 1.58, 14.92], [6.912, 8.017, 19.163], [8.458, 5.847, 20.059], [3.658, 10.123, 20.428], [7.932, 1.674, 16.89], [10.174, 4.297, 19.886], [0.011, 4.73, 22.542], [0.008, 7.454, 22.737], [0.019, 9.982, 22.538], [1.773, 0.423, 18.004], [1.767, 9.937, 24.494], [4.997, 7.365, 18.963], [3.511, 4.731, 22.544], [3.678, 4.631, 20.385], [0.012, 2.205, 22.736], [6.968, 4.534, 20.415], [4.819, 6.592, 17.036], [3.512, 7.452, 22.74], [8.76, 4.69, 24.498], [8.269, 8.696, 11.666], [7.016, 7.45, 22.731], [2.04, 2.299, 18.728], [0.033, 5.671, 16.912], [0.878, 9.353, 15.828], [1.766, 1.878, 24.546], [3.515, 0.732, 24.121], [6.76, 1.597, 18.56], [8.758, 7.134, 24.557], [2.518, 1.263, 20.342], [8.69, 3.438, 20.942], [8.543, 9.488, 17.997], [3.518, 9.976, 22.539], [7.012, 5.984, 24.127], [8.76, 3.32, 23.025], [0.115, 6.107, 18.924], [3.63, 8.898, 18.759], [2.031, 10.192, 12.079], [6.258, 9.008, 16.235], [7.011, 0.735, 24.125], [8.762, 8.57, 23.022], [5.148, 8.662, 20.931], [1.76, 4.686, 24.498], [8.766, 9.943, 24.49], [1.835, 6.768, 16.89], [3.173, 5.233, 17.264], [1.762, 8.568, 23.022], [0.132, 2.218, 19.3], [6.117, 5.354, 14.505], [3.642, 3.625, 18.583], [5.26, 1.883, 24.552], [5.261, 3.322, 23.025], [5.265, 8.568, 23.023], [1.756, 7.129, 24.552], [7.013, 9.98, 22.542], [0.007, 5.982, 24.128], [6.998, 9.663, 20.435], [1.715, 3.918, 20.539], [1.763, 3.32, 23.022], [3.509, 5.982, 24.13], [3.717, 9.502, 16.014], [8.76, 1.883, 24.552], [7.013, 4.728, 22.543], [9.079, 7.546, 19.141], [9.486, 4.311, 15.506], [3.25, 6.153, 19.129], [8.482, 8.896, 16.118], [5.436, 5.887, 20.255], [10.302, 6.723, 14.952], [9.443, 4.098, 17.963], [6.684, 3.484, 18.787], [2.064, 4.33, 11.239], [3.413, 9.57, 10.845], [8.203, 5.476, 14.074], [9.696, 2.482, 16.488], [9.402, 1.628, 14.417], [8.901, 8.796, 20.835], [8.094, 3.614, 13.105], [2.144, 9.871, 14.29], [5.333, 7.188, 14.802], [5.272, 0.764, 17.459], [4.488, 1.967, 13.011], [3.026, 3.136, 13.951], [0.168, 10.468, 20.165], [5.214, 3.45, 20.995], [1.438, 4.087, 17.253], [8.104, 0.73, 19.829], [0.358, 8.725, 18.769], [7.532, 7.395, 14.803]]}, "structure_after_r2SCAN": {"cell_angstrom": [10.5, 10.5, 30.0], "elements": "Si O O O O Si Si O O O Si O Si O O Si Si O Si Si O O O O O O O Si O O Si O O O O O O O Si O Si Si O O Si O Si O O O O Si O O O O Si O O O Si O O Si O O Si O O Si Si Si O Hf Hf O O O O O O O O Hf O Hf O O O O O Hf O Hf O Hf O O O O O Hf Hf O O Hf Hf O O O O O Hf Hf O O O O Hf Hf O O O O Hf Hf O O O O Hf Hf O O Hf Hf O Hf Hf O O O Hf O O Po O O O O O Po Ce Po O O O Ce Ce O O Po Ce O O O O O", "tags": "000001011011011100101010101100101100001101100101011011011110000110100100221222121111112221212121122121112212111222111122122112111222222112212211111111111111111111111111", "positions_angstrom": [[2.89, 8.423, 6.018], [7.888, 6.806, 6.366], [8.286, 2.009, 7.344], [9.665, 8.575, 5.87], [4.387, 8.602, 5.443], [0.722, 7.036, 13.667], [6.776, 9.222, 8.9], [4.086, 3.203, 10.118], [0.054, 8.296, 12.788], [8.072, 8.752, 8.036], [9.166, 2.323, 13.028], [10.057, 7.353, 10.317], [1.938, 3.24, 7.085], [7.238, 0.015, 9.774], [8.879, 6.959, 17.033], [9.185, 5.989, 10.095], [1.843, 8.073, 8.559], [3.144, 2.26, 6.605], [7.01, 7.601, 11.36], [1.388, 6.0, 6.56], [6.336, 2.177, 10.715], [4.971, 0.527, 5.853], [0.105, 3.091, 12.643], [1.742, 9.541, 5.661], [9.94, 4.674, 10.648], [8.966, 5.626, 8.554], [7.822, 6.2, 10.981], [0.514, 4.413, 11.808], [0.643, 9.047, 8.018], [0.4, 2.81, 6.781], [0.83, 0.634, 9.947], [2.182, 4.626, 6.322], [3.684, 4.155, 15.391], [5.592, 0.546, 14.854], [7.006, 9.18, 5.608], [5.868, 2.868, 6.297], [1.496, 6.551, 8.091], [10.315, 5.756, 6.262], [5.135, 10.18, 16.165], [6.261, 8.124, 9.978], [8.16, 8.385, 6.441], [7.257, 0.924, 11.138], [8.693, 1.381, 11.736], [10.125, 0.452, 6.39], [8.85, 5.644, 6.931], [2.246, 10.517, 9.34], [0.329, 9.528, 6.48], [2.302, 7.992, 10.129], [4.987, 1.571, 8.356], [4.213, 9.694, 13.11], [2.237, 7.516, 13.899], [9.874, 1.693, 7.362], [10.389, 9.986, 10.656], [6.414, 0.216, 12.322], [2.157, 7.042, 5.583], [0.53, 5.693, 12.763], [5.173, 0.49, 13.32], [1.549, 1.934, 10.682], [5.969, 7.368, 12.523], [5.635, 9.435, 7.773], [4.702, 1.822, 6.764], [6.578, 3.609, 8.659], [3.113, 8.473, 7.635], [9.851, 8.622, 11.343], [5.436, 0.414, 19.901], [1.97, 3.516, 8.67], [2.46, 3.18, 10.147], [10.328, 1.296, 8.847], [8.047, 4.34, 6.467], [5.489, 2.68, 9.466], [7.188, 3.207, 7.189], [5.518, 9.542, 6.159], [3.488, 2.074, 22.624], [-0.013, 0.604, 24.017], [1.886, 8.789, 17.465], [6.983, 2.073, 22.628], [5.233, 4.561, 24.393], [5.238, 7.002, 24.444], [1.766, 9.083, 20.801], [5.239, 9.81, 24.39], [2.289, 1.482, 14.892], [6.896, 7.918, 19.049], [8.462, 5.76, 20.037], [3.618, 10.004, 20.34], [7.861, 1.583, 16.836], [10.165, 4.179, 19.84], [-0.016, 4.602, 22.436], [-0.018, 7.325, 22.631], [-0.007, 9.853, 22.432], [1.763, 0.298, 17.901], [1.74, 9.808, 24.388], [4.978, 7.262, 18.923], [3.485, 4.602, 22.438], [3.678, 4.5, 20.304], [-0.014, 2.076, 22.63], [6.963, 4.444, 20.325], [4.79, 6.499, 16.95], [3.486, 7.323, 22.634], [8.734, 4.561, 24.392], [8.245, 8.668, 11.639], [6.99, 7.321, 22.625], [2.017, 2.178, 18.629], [0.022, 5.562, 16.846], [0.8, 9.236, 15.772], [1.74, 1.749, 24.44], [3.488, 0.603, 24.015], [6.64, 1.559, 18.489], [8.732, 7.006, 24.451], [2.448, 1.129, 20.248], [8.661, 3.306, 20.828], [8.611, 9.391, 17.928], [3.492, 9.848, 22.433], [6.986, 5.855, 24.02], [8.734, 3.191, 22.919], [0.097, 5.981, 18.846], [3.589, 8.776, 18.665], [2.006, 10.206, 12.012], [6.244, 8.945, 16.192], [6.985, 0.606, 24.019], [8.735, 8.441, 22.916], [5.111, 8.533, 20.802], [1.733, 4.558, 24.392], [8.74, 9.814, 24.384], [1.829, 6.654, 16.806], [3.164, 5.109, 17.203], [1.735, 8.439, 22.916], [0.098, 2.115, 19.149], [6.09, 5.294, 14.516], [3.63, 3.491, 18.493], [5.234, 1.754, 24.446], [5.235, 3.193, 22.918], [5.239, 8.439, 22.917], [1.73, 7.0, 24.446], [6.986, 9.851, 22.435], [-0.019, 5.854, 24.022], [6.961, 9.577, 20.328], [1.699, 3.774, 20.435], [1.736, 3.191, 22.916], [3.483, 5.853, 24.024], [3.699, 9.384, 15.906], [8.734, 1.754, 24.446], [6.987, 4.599, 22.437], [9.056, 7.427, 19.07], [9.48, 4.203, 15.449], [3.239, 6.023, 19.048], [8.508, 8.787, 16.068], [5.415, 5.778, 20.192], [10.273, 6.66, 14.913], [9.396, 4.006, 17.899], [6.67, 3.458, 18.652], [2.033, 4.312, 11.231], [3.39, 9.593, 10.8], [8.143, 5.354, 14.092], [9.632, 2.391, 16.511], [9.42, 1.514, 14.385], [8.87, 8.72, 20.72], [8.058, 3.504, 13.091], [2.087, 9.796, 14.238], [5.324, 7.164, 14.793], [5.164, 0.707, 17.364], [4.437, 1.916, 12.958], [2.98, 3.035, 13.921], [0.136, 10.344, 20.1], [5.212, 3.319, 20.874], [1.417, 3.976, 17.15], [8.0, 0.661, 19.702], [0.363, 8.586, 18.709], [7.518, 7.337, 14.722]]}, "run_times": ["melt and quench of 2 cells with the learned potential PET-MAD, 64 runs (168 atoms): 2,161 to 6,933 s each on 4 vCPUs (AMD EPYC, Intel Xeon).", "r²SCAN relaxation, 127 runs (168 atoms): 713 to 6,654 s each on 16 vCPUs (AMD EPYC, Intel Xeon).", "HSE06 single point, 4 runs (168 atoms): 959 to 1,657 s each on 16 vCPUs (AMD EPYC, Intel Xeon).", "r²SCAN relaxation, with no result as it passed its time limit: 21,604 s on 16 vCPUs (Intel Xeon)."]}